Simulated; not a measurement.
{"fragment": "Al(CH3CH(CH2)CH3)3Cl", "formula": "AlC12H27Cl", "abbreviations": {"CH3CH(CH2)CH3": "isobutyl, C4H9"}, "face": "RuAl(100)", "about": "Part of a network of reactions for the thermal atomic layer deposition of RuAl on itself. The slab was cut from the crystal at rev-vdW-DF2's lattice (a = 2.993 Å), and is 8.8 Å thick, with its lowest 57% of atoms held and Al outermost. In rev-vdW-DF2 it had the lowest surface energy of 8 endings of 5 low-index faces that aren't polar, each in its smallest cell, at chemical potentials midway between those of the film's equilibria with its two neighbouring solids. In rev-vdW-DF2's tests of this slab with Cl, CO and an adatom, a finer k-mesh than the energies' moved an energy of adsorption by up to 0.02 eV (0.9%), a wider cell (where the site was the same) by 0.02 eV (0.9%), and more held layers by 0.02 eV (1.2%), where the percentages are of those energies' mean size.", "method": "Plane-wave PAW DFT. rev-vdW-DF2 made the structures and vibrations, from starts that learned potentials proposed, and r²SCAN+rVV10, optB88-vdW and RPBE are single points on those structures. optB88-vdW is close kin to rev-vdW-DF2, so their agreement shows little, and RPBE has no dispersion, so it binds large fragments too weakly. A star marks what is adsorbed. Each fragment is alone in its cell on a clean face, where a film that grows is crowded and rough. Energies are electronic, with no zero-point energy unless they say so. The slab is Al72Ru54, with its lowest 72 atoms held, in a cell of 1.61 nm² by 30 Å, with a dipole correction. Its k-mesh is 2×2 shifted for structures and 3×3 for energies, which are extrapolated from a Gaussian smearing of 0.2 eV. Each energy had a search for lower electronic states. rev-vdW-DF2's also tested for a magnet, and the other methods have spin only where it found one. Free molecules and solids were relaxed in rev-vdW-DF2 too, in cells and meshes of their own, and each method has one cutoff for them and the slab. Atoms count as bonded within 1.22 times the sum of their covalent radii plus 0.1 Å, and hollows of different stacking aren't told apart. Wavenumbers are with the slab held still, so by the reduced mass the stretch of a bond to one of its atoms is too low, by up to about half where that atom is much the lighter.", "search": "The learned potential PET-MAD relaxed 112 starts, which were made by docking it at random sites. It then tried 96 changes to the lowest. Another learned potential relaxed 144 more starts. DFT relaxed 4 of the proposed structures.", "known_errors": ["Against 9 binding energies of H, O and small molecules on Ru, Rh and Ir, derived from measurements, the mean absolute error was 0.33 eV (29% of the mean size) in rev-vdW-DF2, 0.49 (43%) in r²SCAN+rVV10, 0.33 (29%) in optB88-vdW and 0.29 (25%) in RPBE. In rev-vdW-DF2, all of them were too strong. RPBE's error is mostly that of NH₃ and two alkanes, which it binds too weakly or not at all. In rev-vdW-DF2, 7 differences between them of over 0.2 eV (0.61 on average) were 25% off, and 100% had the right sign. So rev-vdW-DF2 missed our pass mark (0.2 eV and 25%, with differences under 50% off and 85% right in sign). Trends between faces are barely tested. No measured case had a halogen, a precursor or a large ligand, or was on Mo or a compound.", "In all 26 whole reactions that were checked against tabulated enthalpies (of metal halides, carbonyls and RuO₄), all four methods put the way from the gaseous precursor to the film too far uphill, by a mean 1.6 to 1.9 eV a molecule (47% to 57% of the mean size). Their spread doesn't show this error, and how it's shared among the steps is unknown.", "A random 75 early fragments were searched again, about three times as hard and from another seed. In rev-vdW-DF2 that found a state over 0.1 eV lower (3% of a mean formation energy) in 6 of them, by at most 0.8 eV. The larger ones among them had had about 50 to 65 starts on PET-MAD, where later ones have 112."], "first_starts_that_became_something_else_on_PET-MAD": {"Al(CH3CH(CH2)CH3)2Cl* + CH3CH(CH2)CH3*": 13, "Al(CH3CH(CH2)CH3)3* + Cl*": 8, "Al(CH3CH(CH2)CH3)2* + CH3CH(CH2)CH3* + Cl*": 1}, "formation_energy_eV": {"reaction": "Al(solid) + 12 CH4(g) + HCl(g) → Al(CH3CH(CH2)CH3)3Cl* + 11 H2(g)", "rev-vdW-DF2": 4.27, "r²SCAN+rVV10": 5.11, "optB88-vdW": 3.76, "RPBE": 7.97, "range": "4.21 eV, 80% of their mean size (1.35 eV without RPBE)", "signs": "agree"}, "in_rev-vdW-DF2": {"bonded": "Cl to 1 Al", "bonds_to_the_slab_Å": {"Cl41–Al(s)": [2.37]}, "own_bonds_Å": {"Al1–C2": 2.01, "C2–C5": 1.54, "C5–C7": 1.53, "C5–C11": 1.53, "Al1–C15": 2.04, "C15–C18": 1.52, "C18–C20": 1.53, "C18–C24": 1.53, "Al1–C28": 1.99, "C28–C31": 1.54, "C31–C33": 1.53, "C31–C37": 1.53, "Al1–Cl41": 2.38}, "bader_charge_e": -1.06, "bader_charges_e": {"Al1": 2.27, "C2": -0.64, "C5": 0.09, "C7": 0.01, "C11": 0.02, "C15": -0.65, "C18": 0.08, "C20": 0.02, "C24": 0.02, "C28": -0.66, "C31": 0.09, "C33": 0.03, "C37": 0.02, "Cl41": -0.89}, "work_function_eV": {"clean": 3.39, "with_it": 3.81}, "largest_move_of_a_slab_atom_Å": 0.14, "poses_and_their_eV_above_it_on_the_structures_mesh": [["Cl to 1 Al", 0.0], ["Cl to 1 Al", 0.03], ["Cl to 1 Al", 0.08], ["Cl to 1 Al", 0.17]], "structure_Å": "Al1 0.00 0.00 3.93; C2 1.54 -1.28 4.07; H3 1.70 -1.51 5.14; H4 1.19 -2.24 3.62; C5 2.91 -0.94 3.46; H6 2.73 -0.62 2.39; C7 3.84 -2.15 3.42; H8 4.06 -2.50 4.45; H9 3.39 -2.99 2.87; H10 4.81 -1.90 2.94; C11 3.59 0.23 4.16; H12 2.96 1.13 4.16; H13 4.55 0.49 3.68; H14 3.80 -0.03 5.21; C15 -1.41 -0.76 2.66; H16 -1.86 0.15 2.20; H17 -0.69 -1.25 1.96; C18 -2.48 -1.76 3.09; H19 -2.98 -2.18 2.17; C20 -1.88 -2.95 3.83; H21 -2.66 -3.70 4.07; H22 -1.10 -3.44 3.23; H23 -1.42 -2.64 4.78; C24 -3.60 -1.09 3.89; H25 -3.22 -0.67 4.83; H26 -4.40 -1.81 4.13; H27 -4.06 -0.26 3.32; C28 -0.61 1.04 5.51; H29 0.23 1.07 6.23; H30 -1.39 0.45 6.03; C31 -1.14 2.47 5.31; H32 -0.33 3.07 4.84; C33 -1.49 3.14 6.64; H34 -0.63 3.14 7.32; H35 -1.83 4.18 6.50; H36 -2.31 2.59 7.14; C37 -2.34 2.53 4.36; H38 -3.18 1.92 4.75; H39 -2.70 3.56 4.23; H40 -2.09 2.14 3.36; Cl41 0.78 1.74 2.50; Al(s) 0.73 1.50 0.14"}, "run_times": ["a search for a fragment's poses with the learned potential PET-MAD (167 atoms): 1,919 s on 16 vCPUs (AMD EPYC).", "relaxations with a learned potential, and not DFT (167 atoms): 50 s on one shared H100.", "rev-vdW-DF2 relaxation of a slab, 5 runs (126 to 167 atoms): 84 to 705 s each on 16 vCPUs (AMD EPYC, Intel Xeon).", "rev-vdW-DF2 single point on a slab, with a search for lower electronic states, 3 runs (126 to 167 atoms): 59 to 1,053 s each on 16 vCPUs (AMD EPYC, Intel Xeon).", "r²SCAN+rVV10 single point on a slab, with a search for lower electronic states, 2 runs (126 to 167 atoms): 273 to 611 s each on 16 vCPUs (AMD EPYC, Intel Xeon).", "optB88-vdW single point on a slab, with a search for lower electronic states, 2 runs (126 to 167 atoms): 100 to 123 s each on 16 vCPUs (AMD EPYC).", "RPBE single point on a slab, with a search for lower electronic states, 2 runs (126 to 167 atoms): 68 to 129 s each on 16 vCPUs (AMD EPYC).", "rev-vdW-DF2 force constants of an adsorbate by finite differences in the DFT code, 7 runs (167 atoms): 1,038 to 3,711 s each on 16 vCPUs (AMD EPYC, Intel Xeon)."]}